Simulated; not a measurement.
{"step": "IrCp(CO)2* → IrCp(CO)* + CO*", "covered_by": "NH*, 6 in the cell, or 3.7 a nm²", "abbreviations": {"Cp": "cyclopentadienyl, C5H5"}, "face": "Ir(111)", "about": "Part of a network of reactions for the thermal atomic layer deposition of Ir on itself. The slab was cut from the crystal at rev-vdW-DF2's lattice (a = 3.859 Å), and is 11.1 Å thick, with its lowest 67% of atoms held. In rev-vdW-DF2's tests of this slab with Cl, CO and an adatom, a finer k-mesh than the energies' moved an energy of adsorption by up to 0.02 eV (1.0%), a wider cell (where the site was the same) by 0.05 eV (2.3%), and more held layers by 0.06 eV (2.9%), where the percentages are of those energies' mean size.", "method": "Plane-wave PAW DFT in our DFT code. rev-vdW-DF2 made the structures and vibrations, from starts that learned potentials proposed, and r²SCAN+rVV10, optB88-vdW and RPBE are single points on those structures. optB88-vdW is close kin to rev-vdW-DF2, so their agreement shows little. RPBE has no dispersion, so it binds large fragments too weakly, to the slab and to each other. A star marks what is adsorbed. Energies are electronic, with no zero-point energy unless they say so. PET-MAD ran with D3 dispersion. The slab is Ir150, with its lowest 100 atoms held, in a cell of 1.61 nm² by 30 Å, with a dipole correction. Its k-mesh is 2×2 shifted for structures and 3×3 shifted for energies, which are extrapolated from a Gaussian smearing of 0.2 eV. Each energy had a search for lower electronic states. rev-vdW-DF2's also tested for a magnet, and the other methods have spin only where it found one. In a bond or a structure the slab's atoms are marked (s) and the layer's (l), and z is from the slab's highest atom under the layer alone. Atoms count as bonded within 1.22 times the sum of their covalent radii plus 0.1 Å, and hollows of different stacking aren't told apart. Wavenumbers are with the slab held still, so by the reduced mass the stretch of a bond to one of its atoms is too low, by up to about half where that atom is much the lighter. The layer is held still too, so the stretch of a heavy atom's bond to one of its light atoms can be several times too low. The layer's copies are spectators, and whatever the equation names is added to them. Every structure has that same count, which stay whole on the slab but are arranged anew, and its energy is taken against the layer alone, as its own search arranged it, which needn't be the lowest way. What is added can squeeze the spectators into the rest of a small cell, which can cost more than on a wide face at this coverage. Only a metal atom that is added, bare or in a complex, may bond to spectators, and not if one of its ligands is their like. Any other bond to one counts as another species, and so as another step. Whether such a layer would form, or last at a process's temperature, isn't tested here. Each reactant and product is at its lowest found, in a cell of its own with the whole layer. But IrCp(CO)2* was sought by landing the free molecule, so a lower form may lie behind a barrier. A path may pass through such a form, and the values still count from the given one.", "the_layer_alone_in_rev-vdW-DF2": {"copies_by_their_bonds": {"N to 3 Ir": 6}}, "search": "The learned potential PET-MAD began 18 scans and 40 guesses with the bonds half made, tried tops in 80 further arrangements of the spectators, and refined the lowest. DFT tried 3 of its lowest paths, and a lower one may exist. Moves between sites, of the spectators too, are taken to be faster than the step.", "known_errors": ["Against 15 barriers of small molecules on Ru, Rh, Ir and NiAl, derived from measurements (three are those of functionals that match molecular beams, one of them RPBE), the mean absolute error was 0.41 eV (46% of the mean size) in rev-vdW-DF2, 0.50 (55%) in r²SCAN+rVV10, 0.35 (39%) in optB88-vdW and 0.16 (18%) in RPBE. On average rev-vdW-DF2 put the 7 from the gas 0.56 eV (77%) too low, the 5 splittings on the surface 0.29 eV (31%) too low and the 3 recombinations 0.28 eV (22%) too high. In rev-vdW-DF2, 29 differences between them of over 0.2 eV (0.87 on average) were 58% off, and 86% had the right sign. So rev-vdW-DF2 missed our pass mark (0.2 eV and 25%, with differences under 50% off and 85% right in sign). RPBE met it. Trends between faces are barely tested. No measured case had a halogen, a precursor or a large ligand, or was on Mo or a silicide.", "In all 26 whole reactions that were checked against tabulated enthalpies (of metal halides, carbonyls and RuO₄), all four methods put the way from the gaseous precursor to the film too far uphill, by a mean 1.6 to 1.9 eV a molecule (47% to 57% of the mean size). Their spread doesn't show this error, and how it's shared among the steps is unknown.", "That check is of clean faces. Among spectators only two values were checked, water's binding among O on Ru and CO's barrier to burning among O on Rh (with 0.44 of a layer, against the measured 0.5), and the mean absolute error was 0.18 eV (20% of the mean size) in rev-vdW-DF2, 0.33 (37%) in r²SCAN+rVV10, 0.18 (21%) in optB88-vdW and 0.27 (30%) in RPBE. These are too few for a pass.", "A lower arrangement may exist. A fragment that is no step's reactant has seldom had such a start.", "Of 161 random states and tops on covered faces, a search twice as long from another seed found one lower by over 0.1 eV for 29 (18%), by 1.12 eV at most, and only a higher one for 25. It found one for 1 of the 2 that had none.", "In 14 random cases with no spin in the narrower cells, VASP's r²SCAN+rVV10 gave the saddles' heights over their two ends within 0.008 eV of this program's on average (1.0% of their mean size), and 0.04 eV at worst."], "outcome": "The top is a saddle that was converged on DFT's forces, with a negative curvature along its mode. DFT relaxations from its two sides gave the structures before and after it. Those could stop at 0.05 eV/Å, so either may be a shelf and no true minimum.", "top_above_the_reactants_eV": {"covered": {"rev-vdW-DF2": 0.46, "r²SCAN+rVV10": 0.46, "optB88-vdW": 0.46, "RPBE": 0.47, "range": "0.01 eV, 2% of their mean size (0.00 eV without RPBE)"}, "clean": {"rev-vdW-DF2": 0.32, "r²SCAN+rVV10": 0.3, "optB88-vdW": 0.27, "RPBE": -0.06}}, "top_above_the_free_molecule_eV": {"covered": {"rev-vdW-DF2": -2.46, "r²SCAN+rVV10": -2.97, "optB88-vdW": -2.38, "RPBE": -0.16, "range": "2.81 eV, 141% of their mean size (0.59 eV without RPBE)", "signs": "agree"}, "clean": {"rev-vdW-DF2": -3.23, "r²SCAN+rVV10": -3.79, "optB88-vdW": -3.18, "RPBE": -1.43}}, "rise_of_the_top_from_the_clean_face_eV": {"rev-vdW-DF2": 0.78, "r²SCAN+rVV10": 0.82, "optB88-vdW": 0.8, "RPBE": 1.27, "range": "0.49 eV, 53% of their mean size (0.04 eV without RPBE)", "signs": "agree"}, "entrance": "PET-MAD pressed the molecule through the layer onto the slab and lifted it off in several ways, and DFT relaxed only the highest point of the lowest one or two, with the height of its centre held and springs that keep its bonds from stretching far, which can raise it. A point whose layer then moved by over 0.8 Å is passed over, so the easiest way in may be lower. It lay 3.9 Å from the slab, and at -0.34 eV against the free molecule in rev-vdW-DF2. So no clear barrier over the gas was seen, but the potential may hide one further in.", "rates": {"about": "By transition-state theory, at kT/h over the highest in free energy of the top and the two sides, with no tunnelling, diffusion or count of equivalent paths. Where two fragments meet, a constant is per site, and is to be multiplied by both coverages. The adsorbate's atoms vibrate harmonically on a rigid slab, with imaginary modes and those under 50 cm⁻¹ raised to that, which understates the entropy of what is loosely bound. They leave out the layer's own vibrations and the entropy of its arrangements. The products apart have no energy here, so no rise to them is counted.", "°C": [200, 300, 400], "forward": {"rev-vdW-DF2_zero_point_change_to_the_top_eV": -0.02, "rev-vdW-DF2_prefactor_over_the_top_at_300_°C_per_s": "6.7e+12", "log10_rate_constant_per_s": {"rev-vdW-DF2": [8.1, 9.0, 9.6], "r²SCAN+rVV10": [8.1, 8.9, 9.5], "optB88-vdW": [8.1, 9.0, 9.6], "RPBE": [8.0, 8.8, 9.5], "range": [0.1, 0.2, 0.1], "range_without_RPBE": [0.0, 0.1, 0.1]}}, "from_the_gas": {"about": "Of an ideal gas that is trapped at every collision, and then either leaves or takes this step, on 15 sites a nm². It assumes a free way to where the path begins, which may be a ready hole in the layer, so the real chance may be orders of magnitude lower.", "collisions_per_site_and_s_at_10_Pa": [4600.0, 4100.0, 3800.0], "log10_chance_per_collision_if_the_way_in_is_free": {"rev-vdW-DF2": [0.0, 0.0, 0.0], "r²SCAN+rVV10": [0.0, 0.0, 0.0], "optB88-vdW": [0.0, 0.0, 0.0], "RPBE": [-4.8, -5.1, -5.3], "range": [4.8, 5.1, 5.3], "range_without_RPBE": [0.0, 0.0, 0.0]}}}, "in_rev-vdW-DF2": {"apart": {"IrCp(CO)2*": "Ir to 3 Ir; C to 1 Ir (×5)"}, "along_the_path": {"before": {"eV_against_the_top_on_the_structures_mesh": -0.44, "parting_Ir1–C14_Å": 2.1, "bonded": "Ir to 3 Ir; C to 1 Ir (×5)"}, "top": {"eV_against_the_top_on_the_structures_mesh": 0.0, "parting_Ir1–C14_Å": 3.42, "bonded": "Ir to 4 Ir; C to 1 Ir (×4); C to 2 Ir"}, "after": {"eV_against_the_top_on_the_structures_mesh": -0.08, "parting_Ir1–C14_Å": 3.67, "bonded": "Ir to 4 Ir; C to 1 Ir (×4); C to 2 Ir"}}, "at_the_top": {"bonds_to_the_slab_Å": {"Ir1–Ir(s)": [2.55, 2.58, 2.95, 3.04], "C2–Ir(s)": [2.13], "C4–Ir(s)": [2.2], "C6–Ir(s)": [2.19], "C10–Ir(s)": [2.18], "C14–Ir(s)": [1.89, 2.43]}, "own_bonds_Å": {"C2–C4": 1.49, "C4–C6": 1.44, "Ir1–C8": 2.08, "C6–C8": 1.51, "C2–C10": 1.51, "C8–C10": 1.51, "Ir1–C12": 1.84, "C12–O13": 1.17, "C14–O15": 1.18}, "bader_charge_e": -0.48, "bader_charges_e": {"Ir1": 0.3, "C2": -0.09, "C4": -0.09, "C6": -0.07, "C8": -0.08, "C10": -0.08, "C12": 0.86, "O13": -1.14, "C14": 0.86, "O15": -1.12}, "work_function_eV": {"the_layer_alone": 4.24, "with_it": 4.34}, "wavenumbers_cm-1": "162i 40 63 64 74 90 138 168 235 252 264 347 409 418 426 445 470 502 524 609 618 734 749 835 860 897 911 923 937 953 990 1012 1035 1171 1206 1218 1291 1304 1859 1906 2860 2978 3028 3030 3081", "to_the_nearest_spectators_Å": ["O13–H(l) 2.69", "C14–N(l) 3.20", "H11–N(l) 3.24"], "structure_Å": "Ir1 0.00 0.00 2.01; C2 4.17 0.82 1.99; H3 4.89 1.37 2.60; C4 4.17 -0.67 2.08; H5 5.08 -1.22 2.36; C6 2.84 -1.16 2.30; H7 2.65 -2.15 2.73; C8 1.97 0.01 2.69; H9 1.87 0.06 3.79; C10 2.71 1.19 2.11; H11 2.49 2.17 2.55; C12 -0.61 1.21 3.26; O13 -0.99 2.10 3.92; C14 -2.74 -2.03 1.77; O15 -2.98 -2.25 2.90; Ir(s) 1.93 1.13 0.08; Ir(s) -2.09 -1.25 0.18; Ir(s) 0.61 -1.32 -0.12; Ir(s) -0.82 1.12 -0.13; Ir(s) 4.66 1.12 -0.07; Ir(s) 3.30 -1.30 0.17; Ir(s) -3.49 -3.55 0.03; H(l) -0.85 4.18 2.22; N(l) -4.93 -4.30 1.24; N(l) 3.37 5.00 1.25"}}, "notes": ["The two faces' tops are bound in unlike ways, so their difference includes a change of path.", "Where a top lies below the reactants or the products, the barrier is only the rise to the higher of those."], "doubts": ["Some of these results are doubtful; see the notes after them."], "notes_on_the_results": {"doubts": ["IrCp(CO)2* has a ring that lies on the surface, and holds its Ir by only one carbon, so it's well on the way to splitting.", "IrCp(CO)2* on the clean face has a ring that lies on the slab, and holds its Ir by only one carbon, so it's well on the way to splitting."]}, "run_times": ["a search for a fragment's layers with the learned potential PET-MAD (200 atoms): 5,851 s on 16 vCPUs (AMD EPYC).", "anneals by molecular dynamics, and relaxations with a learned potential, and not DFT (162 atoms): 202 s on one shared H100.", "relaxations with a learned potential, and not DFT (162 atoms): 1 s on one shared H100.", "rev-vdW-DF2 relaxation of a slab in our DFT code, 5 runs (162 atoms): 219 to 295 s each on 16 vCPUs (AMD EPYC).", "a run of our DFT code that needed more memory, 3 runs (162 to 177 atoms): 349 to 686 s each on 16 vCPUs (AMD EPYC, Intel Xeon).", "rev-vdW-DF2 single point on a slab in our DFT code, with a search for lower electronic states, 3 runs (162 to 177 atoms): 749 to 1,187 s each on 32 vCPUs (AMD EPYC).", "a search for a fragment's poses with the learned potential PET-MAD (165 atoms): 2,507 s on 16 vCPUs (AMD EPYC).", "a search for a step's saddles with the learned potential PET-MAD, 2 runs (165 to 177 atoms): 3,074 to 3,868 s each on 16 vCPUs (AMD EPYC).", "a search for a fragment's poses among spectators with the learned potential PET-MAD (177 atoms): 1,899 s on 16 vCPUs (Intel Xeon).", "rev-vdW-DF2 search for a saddle and its ends in our DFT code, with the learned potential PET-MAD choosing the steps (177 atoms): 3,189 s on 16 vCPUs (AMD EPYC).", "r²SCAN+rVV10 single point on a slab in our DFT code, with a search for lower electronic states, 2 runs (162 to 177 atoms): 605 to 2,146 s each on 16 vCPUs (AMD EPYC, Intel Xeon).", "optB88-vdW single point on a slab in our DFT code, with a search for lower electronic states, 2 runs (162 to 177 atoms): 221 to 246 s each on 16 vCPUs (AMD EPYC, Intel Xeon).", "RPBE single point on a slab in our DFT code, with a search for lower electronic states, 2 runs (162 to 177 atoms): 182 to 289 s each on 16 vCPUs (AMD EPYC, Intel Xeon).", "rev-vdW-DF2 single point on a slab in our DFT code, with a search for lower electronic states (162 atoms): 107 s on 16 vCPUs (AMD EPYC).", "rev-vdW-DF2 force constants of an adsorbate by finite differences in our DFT code, 3 runs (177 atoms): 2,172 to 3,304 s each on 16 vCPUs (Intel Xeon)."]}